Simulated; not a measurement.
{"formula": "Ag2Ta4O11", "space_group": "R-3c", "property": "lattice thermal conductivity", "of": {"temperature_K": 300}, "method": {"name": "the phonons' Boltzmann equation with three-phonon, four-phonon and isotope scattering, and wave-like tunnelling between branches, on forces from r²SCAN", "program": "The DFT code, phono3py 4.13 and FourPhonon 1.3, with our own scripts for the force constants", "known_error": "In our test of r²SCAN near 300 K on 7 crystals with such strongly damped phonons, it was typically a factor of 1.4 from the measured value, and mostly too low."}, "notes": ["The crystal is taken as perfectly ordered, and any mixing of its elements on one kind of site, as in a solid solution, would usually lower the conductivity, and greatly if their masses differ widely.", "The conductivity is a mean over directions, for the perfect lattice as it is at 0 K, whether or not that survives to this temperature.", "The force constants were fitted to the forces in 44 randomly displaced supercells, with Born charges found by perturbation theory with r²SCAN.", "The strongest bonds set the cubic forces' share, which says little of a loosely held atom.", "The carriers' medians are weighted by the heat that each mode carries, and that of the free path needn't be the product of the other two. These medians follow whichever modes still carry the heat, so more scattering can raise them.", "Branches are counted from the lowest at each wavevector.", "The phonons' mesh has 147 wavevectors, and a listed mode's share of the heat is that of all its equivalent wavevectors together. The modes nearest Γ also stand for the longer waves that the mesh misses, so their shares, and those of the lowest frequencies, depend on the mesh. The four-phonon rates are sampled at random, so the lifetime and share of a mode that is scattered mostly that way can be far off.", "Tunnelling between branches is in the conductivity, and is left out of the shares of the heat and of the medians.", "The grains' walls are taken to scatter every phonon. The values by axis within one grain have the bulk crystal's tunnelling.", "An element's sites are numbered in the order in which the structure lists them.", "Wavevectors q are in the reciprocal axes of the conventional cell.", "The values leave out spin–orbit coupling.", "The remaining notes are on the crystal's structure and ground state.", "r²SCAN puts Cu's and Ag's filled d levels too high, so such a compound's gap is typically 0.8 to 1.5 eV too narrow, and can close."], "caution": "Some of these results are doubtful; see the notes after them.", "values": {"conductivity_W_per_m_K": 1.5, "conductivity_by_axis_W_per_m_K": {"a": 1.3, "b": 1.3, "c": 2.0}, "isotopically_pure_conductivity_W_per_m_K": 1.5, "conductivity_in_100_nm_grains_W_per_m_K": 1.5, "conductivity_by_axis_within_one_100_nm_grain_W_per_m_K": {"a": 1.3, "b": 1.3, "c": 1.9}, "frequency_below_which_heat_is_carried_in_100_nm_grains_cm-1": {"50%": 96, "90%": 424}, "percent_of_heat_by_the_lowest_three_branches_in_100_nm_grains": 26, "lattice_thermal_diffusivity_mm2_per_s": 0.57, "isochoric_heat_capacity_MJ_per_m3_K": 2.67, "heat_carriers": {"median_free_path_nm": 1.6, "median_speed_km_per_s": 2.1, "median_lifetime_ps": 0.83, "percent_of_heat_capacity_that_carries_half_the_heat": 3.6}, "frequency_below_which_heat_is_carried_cm-1": {"50%": 88, "90%": 417}, "percent_of_heat_by_frequency_cm-1": {"0 to 100": 55, "100 to 200": 21, "200 to 300": 8, "300 to 400": 6, "400 to 500": 4, "500 to 600": 2, "over 600": 4}, "percent_of_heat_by_branch": {"1": 10, "2": 18, "3": 3, "4": 1, "5": 3, "6": 0, "7 to 102": 64}, "modes_that_carry_the_most_heat": [{"branch": 2, "at": "q = (1/7, 0, 0)", "equivalent_wavevectors": 6, "frequency_cm-1": 25, "speed_km_per_s": 2.6, "lifetime_ps": 16, "percent_of_heat": 9.8}, {"branch": 1, "at": "q = (0, 0, 1)", "equivalent_wavevectors": 2, "frequency_cm-1": 25, "speed_km_per_s": 2.4, "lifetime_ps": 19, "percent_of_heat": 4.1}, {"branch": 2, "at": "q = (0, 0, 1)", "equivalent_wavevectors": 2, "frequency_cm-1": 25, "speed_km_per_s": 2.4, "lifetime_ps": 19, "percent_of_heat": 4.1}, {"branch": 5, "at": "q = (0, 0, 1)", "equivalent_wavevectors": 2, "frequency_cm-1": 49, "speed_km_per_s": 3.3, "lifetime_ps": 7.1, "percent_of_heat": 3.0}, {"branch": 3, "at": "q = (1/7, 0, 0)", "equivalent_wavevectors": 6, "frequency_cm-1": 40, "speed_km_per_s": 3.0, "lifetime_ps": 1.9, "percent_of_heat": 1.5}, {"branch": 1, "at": "q = (1/7, 0, 0)", "equivalent_wavevectors": 6, "frequency_cm-1": 17, "speed_km_per_s": 2.6, "lifetime_ps": 2.3, "percent_of_heat": 1.4}, {"branch": 1, "at": "q = (0, 1/7, 1)", "equivalent_wavevectors": 6, "frequency_cm-1": 29, "speed_km_per_s": 2.4, "lifetime_ps": 2.9, "percent_of_heat": 1.4}, {"branch": 18, "at": "q = (1/7, 0, 1)", "equivalent_wavevectors": 6, "frequency_cm-1": 89, "speed_km_per_s": 3.6, "lifetime_ps": 1.7, "percent_of_heat": 1.3}], "heat_capacity_weighted_anharmonic_linewidth_percent_of_frequency": 7.4, "that_linewidth_without_four_phonon_scattering_percent": 4.8, "cubic_forces_at_classical_thermal_displacements_percent_of_harmonic": 14, "four_phonon_percent_of_heat_carrying_phonons_scattering": 24, "tunnelling_percent_of_conductivity": 50}, "structure": {"cell": {"a": 6.213, "c": 36.957}, "sites": [["Ag", "12c", 0, 0, 0.1707], ["Ta", "6b", 0, 0, 0], ["Ta", "18e", 0.3635, 0, 0.25], ["O", "12c", 0, 0, 0.0932], ["O", "18e", 0.752, 0, 0.25], ["O", "36f", 0.0347, 0.2768, 0.531]], "relaxed_in": "r²SCAN", "starting_structure": "a calculated one from the Materials Project"}, "ground_state": {"method": "r²SCAN", "program": "dft", "energy_above_hull_meV_per_atom": 0, "magnetic_order": "none"}, "notes_on_the_results": {"notes": ["The conductivity would be 21% higher without four-phonon scattering, and unchanged in the relaxation-time approximation.", "Our own correction for the longest sound waves, which phono3py's mesh samples poorly, gives 6% of the conductivity.", "Tunnelling isn't calculated again for the mean values without four-phonon scattering, with one isotope of each element and in grains, but is held at 0.76 W/(m K).", "By the fitted force constants, the lowest optical mode at Γ is 47 cm⁻¹, moving the atoms mostly perpendicular to c, with 73% of its kinetic energy on Ag and 26% on Ta (16% on Ta1); and the lowest mode of the waves that double the cell, at q = (0, 0, 3/2), is 35 cm⁻¹, moving the atoms mostly perpendicular to c, with 58% of its kinetic energy on Ta (48% on Ta2 and 10% on Ta1), 31% on Ag and 12% on O. Under 40 cm⁻¹ the fit can be off by tens of cm⁻¹, and can hide a weak instability.", "At 300 K its phonons are strongly damped. Heat then also shifts their frequencies, which is left out, and can change the value by a third or more.", "A separate calculation of its harmonic spectrum, by frozen waves, found no imaginary mode at its own wavevectors."]}, "run_times": {"this_property": ["Drawing of randomly displaced supercells: 2 s on 4 vCPUs (AMD EPYC).", "r²SCAN single point, 48 runs: from 9 s (102 atoms, 2 k-points) to 73 s (170 atoms, 6 k-points) on 16 vCPUs (AMD EPYC), summing to 19 min.", "r²SCAN DFPT permittivity and Born charges with their ground state (34 atoms, 49 k-points, further k-points of its own for the field's response): 48 s on 16 vCPUs (AMD EPYC).", "phono3py and FourPhonon, phonon Boltzmann transport with three-phonon scattering and randomly sampled four-phonon processes, after a fit of force constants to given forces (34 atoms, 147 three-phonon q-points): 7.3 min on 16 vCPUs (AMD EPYC).", "Together these used 7.3 vCPU-hours."]}}